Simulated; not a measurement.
{"formula": "Rb2NiBr2Cl4", "space_group": "I4/mmm", "property": "relaxed structure and formation energy", "method": {"name": "r²SCAN+U+rVV10 (U = 2.4 eV on Ni)", "program": "dft", "known_error": "On oxides and halides with a U in our tests, it missed measured formation enthalpies by 0.03 eV per atom and volumes by 2% on average. Its competing phases and elements may have used any of our builds. Put on one zero, their energies agreed within 0.13 meV per atom in nine of ten, but about one magnetic run in fifty ended in another state."}, "notes": ["A learned potential took the relaxation's first steps, and DFT finished it. No distortion of lower symmetry was looked for, except any that an order of spins or orbitals brings, so the crystal may be unstable against one.", "The hull is built from a list of measured and predicted phases of these elements, in the same method. Most of those were relaxed by a learned potential and then loosely by DFT, which in a few left the potential's cell as it was.", "The energies of the metals with a U, and of O₂, F₂ and Cl₂, each have a shift that is fitted to measured formation enthalpies.", "The formation energy is relative to bcc Rb, Ni's fitted energy, solid Br₂ and Cl₂'s fitted energy.", "Our list of phases has no other structure of this formula, so none was compared.", "In a compound of low-spin Fe, Co or Ni without moments, the gap in r²SCAN+U+rVV10 can be too wide as well as too narrow."], "structure": {"cell": {"a": 7.087, "c": 9.48}, "sites": [["Rb", "4d", 0, 0.5, 0.25], ["Ni", "2a", 0, 0, 0], ["Br", "4e", 0, 0, 0.2534], ["Cl", "8h", 0.2227, 0.2227, 0]], "relaxed_in": "r²SCAN+U+rVV10 (U = 2.4 eV on Ni)", "before_relaxation": {"source": "a calculated one from the Alexandria database", "space_group": "I4/mmm", "cell": {"a": 7.334, "c": 9.883}, "sites": [["Rb", "4d", 0, 0.5, 0.25], ["Ni", "2a", 0, 0, 0], ["Br", "4e", 0, 0, 0.2456], ["Cl", "8h", 0.2167, 0.2167, 0]]}}, "values": {"formation_energy_eV_per_atom": -1.237, "energy_above_hull_meV_per_atom": 150, "band_gap_eV": 0.21, "gap_is_direct": false, "least_direct_gap_eV": 0.34, "density_g_per_cm3": 3.71, "volume_Å3_per_atom": 26.45, "magnetic_order": "none", "dimensions_of_bonding": 3, "is_polar": false, "nearest_neighbours_Å": {"Ni–Cl": 2.23, "Ni–Br": 2.4, "Rb–Cl": 3.46}, "neighbours": {"Rb": "8 Cl at 3.46 Å and 4 Br at 3.54 Å [RbCl₈Br₄ cuboctahedron]", "Ni": "4 Cl at 2.23 Å and 2 Br at 2.40 Å [NiCl₄Br₂ octahedron]", "Br": "1 Ni at 2.40 Å and 4 Rb at 3.54 Å", "Cl": "1 Ni at 2.23 Å and 4 Rb at 3.46 Å"}, "lowest_mixture_of_other_formulas": [{"formula": "RbNiCl3", "space_group": "P6_3/mmc", "share_of_atoms": 0.556, "formation_energy_eV_per_atom": -1.567, "structure_is_from": "the Materials Project"}, {"formula": "RbBr2Cl", "space_group": "Pnma", "share_of_atoms": 0.444, "formation_energy_eV_per_atom": -1.162, "structure_is_from": "our own calculations"}], "energy_above_that_mixture_meV_per_atom": 150}, "notes_on_the_results": {"notes": ["With a gap as narrow as this crystal's, r²SCAN+U+rVV10 can put the wrong valley lowest, as it does in Ge.", "No lower state came from starting with parallel or opposed spins.", "Occupations of the d shells' natural orbitals, out of 1 for each spin, with U = 2.4 eV on Ni: Ni, 1.00 × 3, 0.64, 0.59 in both spins.", "The band gap is indirect, from Γ to the zone-boundary point k = (0, 0, 1). The least direct gap lies at the zone-boundary point k = (0.5, 0.5, 0). Here k is in the reciprocal axes of the conventional cell."]}, "run_times": {"relaxation_and_ground_state": ["The learned potential PET-OMat, first guess at the structure, which DFT may not use (9 atoms): 8 s on 4 vCPUs (AMD EPYC).", "r²SCAN+U+rVV10 single point, 15 runs: from 7 s (9 atoms, 75 k-points, light settings) to 50 s (18 atoms, 32 k-points, spin-polarised, light settings) on 4 vCPUs (Intel Xeon), summing to 4.3 min.", "r²SCAN+U+rVV10 single point (18 atoms, 32 k-points, spin-polarised, light settings): 13 s on 16 vCPUs (Intel Xeon).", "r²SCAN+U+rVV10 relaxation (9 atoms, 75 k-points, 6 steps): 25 s on 4 vCPUs (Intel Xeon).", "r²SCAN+U+rVV10 search for the lowest filling of the orbitals (9 atoms, 2×2×2 k-mesh, spin-polarised, light settings): 32 s on 4 vCPUs (Intel Xeon).", "r²SCAN+U+rVV10 single point with band energies (9 atoms, 192 k-points, bands at 59 k-points): 13 s on 16 vCPUs (Intel Xeon).", "r²SCAN+U+rVV10 single point with band energies (9 atoms, 192 k-points, bands at 10 k-points): 10 s on 4 vCPUs (Intel Xeon).", "Together these used 29 vCPU-minutes."]}}